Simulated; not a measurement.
{"formula": "NaBH4", "space_group": "P4_2/nmc", "property": "point defect", "of": {"defect": "interstitial Li"}, "method": {"name": "HSE06 supercell at one k-point, with the atoms held where r²SCAN left them after a search in PBEsol, and corrected for its size", "program": "VASP 6.6.1, with our DFT code for the band gap and the permittivities, and pydefect 0.10.1 for the correction"}, "notes": ["Charges from +1 to −1 were calculated, in a supercell of 96 atoms whose images lie 10.4 Å apart. There, at one mean-value k-point, away from Γ, VASP relaxed seven defect structures with PBEsol, and then, with r²SCAN, the best at each charge that the defect held. A relaxation stops, often at its first step in the second functional, once it is predicted to gain under 4 meV more in the first or 8 meV in the second, and that gain is counted. One that runs out of steps may have up to 50 meV left. The size correction (after Kumagai and Oba) uses a static permittivity of 4.9 to 7.6 by axis.", "Only its likeliest places were calculated, so a lower one may have been missed. Only the nearest neighbours are listed, so longer bonds may be left out.", "The remaining notes are on the crystal's structure and ground state.", "The gap in r²SCAN is typically 20 to 30% too narrow, by our tests."], "caution": "Some of these results are doubtful; see the notes after them.", "values": {"host_band_gap_eV": 7.62, "stable_charges": [1, 0], "further_charges_may_be_stable": true, "transition_levels": [{"charges": "+1/0", "above_valence_band_eV": 6.35, "below_conduction_band_eV": 1.27}]}, "structure": {"origin_choice": 2, "cell": {"a": 4.294, "c": 5.802}, "sites": [["Na", "2a", 0.75, 0.25, 0.75], ["B", "2b", 0.75, 0.25, 0.25], ["H", "8g", 0.25, 0.5175, 0.6295]], "relaxed_in": "r²SCAN", "starting_structure": "a calculated one from the Materials Project"}, "ground_state": {"method": "r²SCAN", "program": "our DFT code", "energy_above_hull_meV_per_atom": 0, "magnetic_order": "none"}, "notes_on_the_results": {"notes": ["VASP then ran HSE06 on three of the defect's structures and on the perfect cell, with the atoms held. Those are the states that were stable in r²SCAN or might become so, and the hybrid hasn't tested any other charge. The valence-band top is the perfect cell's highest level, moved by r²SCAN's step from its k-point to the true top, and the gap of 7.6 eV is HSE06's by our DFT code.", "The study in r²SCAN has these doubts. A charge more negative than 0 would be unusual for this defect, and isn't counted. Whether a charge more negative than 0 is stable isn't known, since that turns on an energy that this method can't give. The hybrid ran only on its structures, so a level beside a charge of −1 isn't settled here either.", "As the Fermi level rises through the gap, the defect's charge seems to go from +1 to 0, then −1. (+1/0) lies 6.35 eV above the valence-band top and 1.27 eV below the conduction-band bottom. (0/−1) isn't settled, and came out 6.80 eV above the valence-band top and 0.82 eV below the conduction-band bottom.", "Counting from the valence-band top, the study from r²SCAN's energies, in the same gap, has (+1/0) at 6.33 eV; (0/−1) at 6.92 eV. Not all of that study's levels are settled.", "At a charge of +1, it has 8 H at 1.82 to 2.20 Å and 2 B at 2.19 Å. At a charge of 0, with one unpaired electron and 51% of the atoms' spin on one Li and one Na, it has 6 H at 1.93 to 2.18 Å and 2 B at 2.34 Å, and one Na atom has moved 1.0 Å away from it. At a charge of −1, it has 5 H at 1.90 to 2.04 Å, and one Na atom has moved 1.1 Å away from it.", "At a charge of −1 at least one starting structure didn't settle, or rearranged the whole cell, and is left out. At a charge of −1 the defect has more electrons than its kind usually holds. The extra electrons may be trapped on the host's atoms beside it, and no run shows whether they would be lower if trapped far away.", "HSE06 often makes so wide a gap too narrow, by a few tenths of an eV or, in the widest, by over 2 eV, so levels may lie further from one edge or both than is given, and one just inside the true gap may be missed."], "on_the_method": {"known_error": "This sort of defect wasn't checked systematically, but donors' levels deeper than 0.1 eV were 0.3 eV from measured ones on average, and anion vacancies' 0.5 eV."}}, "run_times": {"this_property": ["Our DFT code, r²SCAN single point, 2 runs (12 atoms): 5 s (96 k-points) and 5 s (360 k-points) on 4 vCPUs (Intel Xeon).", "Our DFT code, HSE06 single point with band energies (12 atoms, 54 k-points, bands at 4 k-points): 10 s on 16 vCPUs (AMD EPYC).", "Our DFT code, r²SCAN single point with band energies (12 atoms, 245 k-points, bands at 4 k-points): 4 s on 4 vCPUs (AMD EPYC).", "Our DFT code, r²SCAN DFPT Γ-point phonons, permittivity and Born charges with their ground state (12 atoms, 96 k-points, further k-points of its own for the field's response): 17 s on 4 vCPUs (Intel Xeon Platinum 8488C).", "pydefect, finite-size charge corrections, 9 runs: 2 to 3 s each on 4 vCPUs, summing to 21 s.", "Its runs, timed or not, include those on the perfect crystal, and the semilocal search for the defect's structures."]}}